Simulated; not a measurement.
{"film": "amorphous In–Ga–Zn oxide (In:Ga:Zn = 1:3:6)", "defect": "one added H", "method": "Plane-wave PAW DFT in VASP 6.6.1, with the potentials In_d, Ga_d_GW, Zn, O and H, at 450 eV, in a periodic amorphous cell of about 72 metal atoms, made self-consistent at the one k-point (¼, ¼, ¼). Each run begins with a rough one in PBEsol, which in a charged cell gives a BRMIX warning, as it starts from neutral atoms. Every run is a single point at a structure that r²SCAN relaxed in our DFT code, in a cell that a learned potential had quenched. A defect's structure is a minimum from a search about one site. It needn't be the lowest there, nor its charge the stable one. The cell has one defect for about 100 O, and a uniform background cancels any charge. Its O are matched to the perfect film's by the least movement, which also names any vacant site, and a distance from the defect is from the nearest of that site and its H. r²SCAN and LAK are meta-GGAs, and HSE06 is a screened hybrid. A shift is a core electron's binding energy, as XPS sees it, less its element's mean in the perfect cell. An initial-state shift has no hole, and is that of the depth of r²SCAN's 1s level, for the metals too. A shift with the hole comes from the cost in total energy of taking an electron from one atom's O 1s, In 3d, Ga 2p or Zn 2p shell and out of the cell, while the valence electrons relax, without spin, and the atoms and the other core electrons are held. That cost less the 1s level's depth is set against its mean over eight O, or two atoms of that metal, drawn at random from the perfect cell, and the difference is added to the initial-state shift. A defect's cell is aligned with the perfect one on the levels of the half of the atoms that lie furthest from the defect. The atoms described are any hydroxyl's O, the nearest metal to any H on metal and, where electrons are trapped, the nearby metal or pair of metals whose spheres gain most s electrons in r²SCAN. Beside an H, those must also match the metals that hold the electrons in our DFT code. If that leaves no O or no metal, the most changed one is added, which is that within 4 Å whose 1s level the defect moves most, up or down. In, Ga and Zn count as bonded to O within 2.65, 2.35 and 2.5 Å, and to H within 2.45, 2.2 and 2.25, and H to O within 1.3.", "film's_making": "The film is modelled by 8 cubic, periodic and stoichiometric cells of 154 atoms, with no surface and no hydrogen of their own. A learned potential cooled each from a melt, at 10 K/ps from 1,900 to 700 K, at no pressure. r²SCAN relaxed the cells to zero pressure, though a cube keeps a shear stress of about 1 GPa, and aged them: it put a vacancy (neutral, and +2) or a proton at each O, or a hydride beside each metal atom, relaxed, undid that and relaxed again, and kept any form that was over 0.04 eV lower with no O–O or metal–metal bond. A wider search can still find lower ones. A sputtered or ALD film isn't made so, and its structure may differ.", "known_errors": "An initial-state shift can have the wrong sign beside a defect: in our first 450 or so defects, r²SCAN's hole added 0.4 to 1.0 eV at a hydroxyl, and took 0.3 to 1.0 eV from a metal with trapped electrons, 0.2 ± 0.1 from a hydride's metal and 0.1 ± 0.2 from an O beside a vacancy. Beside a charged defect that was alone, with no free carriers, the shifts would be roughly 0.2 eV higher for each positive charge and lower for each negative one, which can be 100% of them, and that isn't added. The few drawn atoms leave the zero of the shifts with a hole unsure by about 0.04 eV, or 8% of a shift of 0.5 eV. In five defects' cells, a cutoff of 600 eV or four k-points moved r²SCAN's shifts by at most 0.01 eV, or 2% of their mean size. Between gases, such shifts were within about 5% of those of PySCF with all electrons, though each metal had only two or three gases. No larger cell was tried, and no second code has repeated a film.", "lab_check": "Against hydroxyls' measured O 1s shifts in eight crystalline hydroxides and oxyhydroxides, r²SCAN's were 14% (0.16 eV) off on average, mostly too small, which passes our bar of 25%. LAK's and HSE06's were 12% off. In amorphous InGaZnO₄, ZnGa₂O₄ and ZnAl₂O₄, seven separations of O 1s from a metal's line, less the same in that metal's own oxide, were 92% (0.23 eV) off in r²SCAN, which misses that bar, though the sources themselves scatter by 0.1 to 0.3 eV. The shifts of metal–metal bonds in GaSe and InSe had the right sign and were 33% too small, but are too few for a test. No shift at a vacancy or a hydride was checked.", "series": "XPS shifts: added H atoms in amorphous In–Ga–Zn oxide (In:Ga:Zn = 1:3:6)", "cell": {"name": "cell 5, site 106", "atoms_with_no_defect": "In7 Ga21 Zn42 O84", "side_Å": 12.36, "film's_density_g/cm³": 5.44}, "charge": "−1", "hydrogen_is": "H on metal", "atoms_within_4_Å_of_the_defect_or_described_below,_by_their_numbers_in_this_cell,_xyz_in_Å": "H 154: 0.00 0.00 0.00; In 3: 1.48 1.00 -0.36; Zn 28: -1.57 -0.43 -0.98; O 92: -2.14 -0.90 0.83; Zn 29: -1.35 2.00 0.81; O 106: -1.80 1.54 -1.03; O 86: 1.14 0.56 -2.46; O 103: -0.60 -1.94 -1.92; O 91: 2.72 -0.72 -0.02; O 102: 0.40 -1.40 2.43; O 111: 0.38 2.81 0.14; O 144: 1.99 1.08 1.88; Zn 56: 0.41 0.47 2.91; Zn 39: 1.85 -1.98 1.25; Zn 52: -1.16 -2.46 1.55; Ga 17: 0.83 -1.20 -2.80; O 127: -1.41 1.26 2.66; Ga 11: -2.76 0.02 2.26; O 123: 0.83 -3.51 0.60; Zn 67: -0.53 3.23 -1.76; Zn 44: 0.49 -3.57 -1.33; O 145: 2.07 -2.45 -2.22; O 96: 3.14 2.17 -0.93", "about_this_form": ["This form came from a search for H on metal, which usually isn't the lowest at this charge: in r²SCAN a hydroxyl beside a metal–metal bond is often lower."], "atoms": [{"line": "O 1s of atom 86", "is": "the most changed O within 4 Å", "neighbours_(and_how_many_O_each_metal_has)": "Ga at 1.82 Å (4 O), Zn at 1.91 Å (4 O), In at 2.17 Å (5 O)", "from_the_defect_Å": 2.77, "in_the_perfect_film": "Ga at 1.84 Å (4 O), Zn at 1.96 Å (4 O), In at 2.12 Å (5 O)", "moved_from_there_Å": 0.16, "initial-state_shift_in_r²SCAN_eV": -0.43, "of_which_the_change_from_the_perfect_film_eV": -0.38, "shift_with_the_hole_eV": {"r²SCAN": -0.38, "LAK": -0.35, "HSE06": -0.4}}, {"line": "In 3d of atom 3", "is": "the nearest metal to an H on metal", "neighbours": "O at 2.11, 2.16, 2.17, 2.17 and 2.30 Å; H at 1.82 Å; nearest metal Zn at 3.16 Å", "from_the_defect_Å": 1.82, "in_the_perfect_film": "O at 2.06, 2.08, 2.11, 2.12 and 2.23 Å; nearest metal Zn at 3.19 Å", "moved_from_there_Å": 0.18, "initial-state_shift_in_r²SCAN_eV": -0.59, "of_which_the_change_from_the_perfect_film_eV": -0.54, "shift_with_the_hole_eV": {"r²SCAN": -0.67, "LAK": -0.69, "HSE06": -0.74}}], "other_atoms_within_4_Å": {"columns": "the atom (and its neighbours), its distance from the defect in Å, its initial-state shift in r²SCAN, and the change in that from the perfect film, in eV", "rows": ["Zn 28 (4 O and 1 H, was 4 O) 1.90 0.00 -0.03", "O 92 (GaZn2) 2.47 -0.60 -0.26", "Zn 29 (4 O) 2.54 0.22 -0.01", "O 106 (GaZn3) 2.59 0.09 0.09", "O 103 (InGaZn2) 2.79 -0.06 -0.05", "O 91 (InGaZn2) 2.81 -0.43 -0.34", "O 102 (Zn4) 2.83 -0.34 0.03", "O 111 (In2Zn2) 2.84 -0.41 -0.33", "O 144 (InZn3) 2.94 -0.26 -0.37", "Zn 56 (4 O) 2.98 -0.14 -0.05", "Zn 39 (4 O) 2.98 -0.27 -0.05", "Zn 52 (5 O) 3.13 -0.07 0.03", "Ga 17 (4 O) 3.16 -0.17 -0.08", "O 127 (GaZn3) 3.26 0.38 0.07", "Ga 11 (4 O) 3.57 -0.08 -0.11", "O 123 (GaZn3) 3.66 0.36 -0.09", "Zn 67 (5 O) 3.71 -0.10 0.00", "Zn 44 (5 O) 3.84 -0.14 -0.02", "O 145 (Ga2Zn) 3.90 -0.21 -0.04", "O 96 (InGaZn) 3.93 -0.30 -0.15"]}, "initial-state_shifts_in_r²SCAN_of_the_cell's_84_O": {"mean_change_from_the_perfect_film_of_the_12_within_4_Å_eV": -0.15, "greatest_eV": {"here": 1.02, "at_the_same_sites_in_the_perfect_film": 1.12}, "number_over_+0.8_eV": {"here": 2, "at_the_same_sites_in_the_perfect_film": 2}}, "rough_addition_to_the_shifts_beside_the_defect_if_it_were_alone,_with_no_background_or_free_carriers,_as_a_point_charge_in_the_film's_calculated_static_permittivity_eV": -0.23, "mean_seconds_for_one_hole_on_16_vCPUs,_with_the_last_two_starting_from_r²SCAN's_orbitals": {"the start in PBEsol": 183, "r²SCAN": 268, "LAK": 348, "HSE06": 2234}, "run_times": ["r²SCAN ground state, with core levels and field gradients, in VASP, 2 runs (154 to 155 atoms): 470 to 549 s each on 16 vCPUs (AMD EPYC).", "single points with a core hole in r²SCAN, then LAK, then HSE06, in VASP, 2 runs (155 atoms): 2,371 to 3,696 s each on 16 vCPUs (AMD EPYC, Intel Xeon).", "LAK ground state, with core levels and field gradients, in VASP (155 atoms): 583 s on 16 vCPUs (AMD EPYC).", "HSE06 ground state, with core levels and field gradients, in VASP (155 atoms): 1,752 s on 16 vCPUs (Intel Xeon)."]}